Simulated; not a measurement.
{"formula": "SiTeI", "space_group": "C2/m", "property": "Bader charges", "method": {"name": "r²SCAN+rVV10, with Bader's analysis of the density", "program": "our DFT code", "known_error": "In our tests on over 100 crystals, our DFT code's and VASP's mean charges of an element differed by 0.01 e in the median, and by about 0.3 e at most, in perchlorates, where our DFT code's match a calculation with all the electrons."}, "notes": ["A Bader charge is not an oxidation state: in a salt it's usually smaller, and in an alloy it also counts how the atoms share the space.", "Our own script averages the atoms' charges, and gives any maximum of the density on a bond between two like atoms of a non-metal or metalloid to those atoms.", "The values leave out spin–orbit coupling.", "The remaining notes are on the crystal's structure and ground state.", "The gap in r²SCAN+rVV10 is typically 20 to 30% too narrow, by our tests."], "caution": "The crystal's structure or ground state is in some doubt; see the notes after the results.", "values": {"mean_charges_e": {"Si": 0.97, "Te": -0.46, "I": -0.5}, "mean_basin_volumes_Å3": {"Si": 15.2, "Te": 43.2, "I": 47.5}}, "structure": {"cell": {"a": 15.062, "b": 3.91, "c": 7.976, "beta": 115.53}, "sites": [["Si", "4i", 0.0244, 0, 0.1603], ["Te", "4i", 0.3612, 0, 0.692], ["I", "4i", 0.1238, 0, 0.7873]], "relaxed_in": "r²SCAN+rVV10", "starting_structure": "a calculated one from the Alexandria database"}, "ground_state": {"method": "r²SCAN+rVV10", "program": "our DFT code", "energy_above_hull_meV_per_atom": 25, "magnetic_order": "none"}, "notes_on_the_results": {"notes": ["The remaining notes are on the crystal's structure and ground state.", "The crystal's relaxation moved far from the starting structure."]}, "run_times": {"this_property": ["Our DFT code, r²SCAN+rVV10 single point with Bader charges (6 atoms, 200 k-points): 34 s on 4 vCPUs (Intel Xeon)."]}}